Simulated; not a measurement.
{"formula": "CsTl6Bi2", "space_group": "P4/mmm", "property": "orbital make-up of the electronic states", "method": {"name": "r²SCAN+rVV10, with Löwdin's projections of the states", "program": "our DFT code", "known_error": "In our tests on 61 crystals, our DFT code and VASP agreed within 0.05 eV on a centre and 1 point on a share nine times in ten, but another choice of orbitals often changes a share by 10 to 60% of itself, and typically moves a centre by 0.1 eV, or by 0.3 for an early metal's d and 0.7 for a metal's p."}, "notes": ["Our DFT code projects the states on free atoms' orbitals, made orthogonal by Löwdin's method, and our own script averages over energy, so counts and shares are approximate.", "A shell's centre is the mean energy of the middle 80% of its filled states, over all its element's atoms, and its marks are the means around their 10% and 90% points. Its count includes its share of the bonds, so a formally empty shell has one too.", "Energies are from the Fermi level, and states are counted down to −17 eV. A shell may have gaps between its marks, so its centre is a mean and needn't be a level. Weight in a distant band can pull a mark far out, and the centre too.", "Densities of states are of both spins, and are converged to about 5%, except beside narrow peaks and in dips. Those at the Fermi level are averaged over about 0.1 eV, so beside a steep edge they take in its tail.", "The empty d shell of Cs isn't projected on, though those of Ca, Sr and Ba are. So the other atoms' figures take in part of that weight, and can read up to about a fifth higher than they would beside one of those three.", "The rest of the states lies in shells that aren't named, such as most elements' outer s, or in no orbital, as between the atoms. Most metals' empty p shells aren't projected on, so their neighbours' counts and shares take in part of that weight.", "These states are calculated without spin–orbit coupling, which would split Bi 6p, Cs 5p and Tl 6p."], "caution": "The crystal's structure or ground state is in some doubt; see the notes after the results.", "structure": {"cell": {"a": 5.302, "c": 11.042}, "sites": [["Cs", "1a", 0, 0, 0], ["Tl", "1b", 0, 0, 0.5], ["Tl", "1d", 0.5, 0.5, 0.5], ["Tl", "4i", 0, 0.5, 0.3114], ["Bi", "2h", 0.5, 0.5, 0.1404]], "relaxed_in": "r²SCAN+rVV10", "starting_structure": "a calculated one from the Alexandria database"}, "values": {"filled_shells": {"Cs 5p": {"electrons_per_atom": 6.0, "centre_eV": -9.49, "lower_mark_eV": -9.6, "upper_mark_eV": -9.4}, "Tl 6s": {"electrons_per_atom": 1.6, "centre_eV": -5.82, "lower_mark_eV": -8.6, "upper_mark_eV": -2.5}, "Tl 6p": {"electrons_per_atom": 1.5, "centre_eV": null, "lower_mark_eV": null, "upper_mark_eV": -0.4}, "Bi 6s": {"electrons_per_atom": 1.8, "centre_eV": -10.61, "lower_mark_eV": -12.3, "upper_mark_eV": -6.5}, "Bi 6p": {"electrons_per_atom": 3.4, "centre_eV": -2.06, "lower_mark_eV": -6.3, "upper_mark_eV": -0.6}}, "states_at_the_fermi_level_per_eV_per_atom": 0.53, "mean_states_per_eV_per_atom_in_ranges_from_the_fermi_level": {"−1.5 to 0 eV": 0.48, "−0.3 to 0 eV": 0.5, "0 to 0.3 eV": 0.37, "0 to 1.5 eV": 0.47}, "shares_at_the_fermi_level_percent": {"Tl 6p": 59, "Bi 6p": 23, "Tl 6s": 12, "Bi 6s": 2, "the rest": 4}, "states_at_the_fermi_level_per_eV_per_atom_of_its_element": {"Tl 6s": 0.097, "Tl 6p": 0.47, "Bi 6s": 0.049, "Bi 6p": 0.55}}, "ground_state": {"method": "r²SCAN+rVV10", "program": "our DFT code", "energy_above_hull_meV_per_atom": 35, "magnetic_order": "none"}, "notes_on_the_results": {"notes": ["Part of Tl 6p lies far down, among the s bands, which pull its lower mark down to −9.6 eV, and can pull its centre too, which comes out at −3.35 eV, so neither is given as a value.", "Within 1.5 eV of the Fermi level the density of states, per eV and atom and averaged over about 0.1 eV, is highest (0.74) at the lower end of that range. Within 1.5 eV of the Fermi level it is lowest (0.28) at −0.65 eV.", "The remaining notes are on the crystal's structure and ground state.", "Spin–orbit coupling takes the ground state's density of states at the Fermi level from 0.53 to 0.36 per eV per atom. So large a change may come from a sharp peak, and is then unreliable."]}, "run_times": {"this_property": ["Our DFT code, r²SCAN+rVV10 single point with density of states (9 atoms, 196 k-points, 1,014-point k-mesh for the density of states): 15 s on 16 vCPUs (AMD EPYC)."]}}